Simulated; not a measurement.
{"formula": "PuV3O9", "space_group": "C2/c", "property": "magnetic ground state among collinear orders", "method": {"name": "r²SCAN+U (U = 1 eV on Pu and 1 eV on V)", "program": "dft", "known_error": "Our tests don't give its error for the magnetic order of a compound of Np or Pu, and it can choose the wrong order, or give one to a crystal that really has none."}, "notes": ["The moments are spins alone, and a site's is that within a sphere whose radius is about 0.4 of its atom's shortest bond.", "A label such as V1 counts that element's sites, in the structure's order.", "The values with spin–orbit coupling rest on a further run, with no atom moved and the spins started along c. All the others leave it out. A small change in an actinide's spin doesn't show that the coupling matters little.", "The moments on plutonium are the spins alone, without the orbital moment, which opposes the spin and is usually as large or larger. The real moments on plutonium, and their order, may be quite different, or they may vanish. With five 5f electrons plutonium's real moment is about 1 μB at most, and with six it is zero, so a larger spin here doesn't mean a larger real moment.", "The ground state's two gaps alone don't show whether spin–orbit coupling has inverted the bands.", "With spin–orbit coupling a gap in r²SCAN+U is usually too narrow, unless the bands are inverted, so it needn't be nearer the real one than the gap without."], "caution": "Some of these results are doubtful; see the notes after them.", "values": {"magnetic_order": "ferromagnetic", "kind_of_order_is_decided_in_this_method": true, "net_moment_μB_per_formula_unit": 5.0, "magnetisation_T": 0.23, "site_moments_μB": {"Pu": 4.3, "V1": 0.07, "V2": 0.06, "O3": -0.03}, "with_spin_orbit": {"sizes_of_spin_moments_μB": {"Pu": 4.12}, "net_spin_moment_μB_per_formula_unit": 4.84}, "without_it_on_the_same_k_points": {"sizes_of_spin_moments_μB": {"Pu": 4.3}, "net_spin_moment_μB_per_formula_unit": 5.0}, "list_of_orders": [{"order": "parallel spins", "energy_meV_per_magnetic_atom": 0}, {"order": "spins opposed in none of the Pu–Pu pairs at 6.26 Å, half at 6.58 Å and all at 7.43 Å", "energy_meV_per_magnetic_atom": 2.1}, {"order": "spins opposed in all of the Pu–Pu pairs at 6.26 Å, none at 6.58 Å and none at 7.43 Å", "energy_meV_per_magnetic_atom": 2.5}, {"order": "spins opposed in half of the Pu–Pu pairs at 6.26 Å, half at 6.58 Å and all at 7.43 Å", "energy_meV_per_magnetic_atom": 2.8}]}, "structure": {"cell": {"a": 15.457, "b": 7.432, "c": 10.856, "beta": 126.59}, "sites": [["Pu", "4c", 0.25, 0.25, 0], ["V", "4e", 0, 0.4506, 0.25], ["V", "8f", 0.1071, 0.1038, 0.1707], ["O", "4a", 0, 0, 0], ["O", "8f", 0.0591, 0.3123, 0.1862], ["O", "8f", 0.0952, 0.4214, 0.8925], ["O", "8f", 0.1473, 0.0264, 0.8205], ["O", "8f", 0.2086, 0.1377, 0.1604]], "relaxed_in": "r²SCAN+U (U = 1 eV on Pu and 1 eV on V)", "starting_structure": "a calculated one from the Alexandria database"}, "ground_state": {"method": "r²SCAN+U", "program": "dft", "energy_above_hull_meV_per_atom": 35}, "notes_on_the_results": {"notes": ["By their coarse meshes of k-points, the list's energies can be several meV off.", "This is the lowest state found from nine collinear starts. The list's distances and energies, per Pu, are from rougher runs with fewer k-points, on the structure relaxed from parallel spins. With the full k-points, and relaxed only where that promised a gain, the best other state lies 2.1 meV per Pu higher. The list leaves out further states, from +3.1 up.", "The electrons with a U may settle in several states, and this is the lowest that a search found in this cell."]}}